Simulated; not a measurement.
{"formula": "VRhP", "space_group": "P-62m", "property": "magnetic ordering temperature, exchange couplings and magnons", "method": {"name": "r²SCAN linear response, with a classical Monte Carlo", "program": "The DFT code and UppASD 6.0.2"}, "notes": ["The spins are turned slightly, with all the electrons free to relax, and the energy is mapped on E = −Σ J e·e over pairs of unit vectors, so a positive J favours parallel spins.", "The model leaves out anisotropy, which can hold a collinear order against a small gain.", "The Curie–Weiss temperature is much rougher than an ordering temperature, and can have the wrong sign where couplings compete.", "A coupling's neighbours are the number of such pairs that an atom of its first site has, on average.", "The remaining notes are on the crystal's structure and ground state.", "r²SCAN can give a metal moments that are too large, or that the real one lacks, and can choose the wrong order.", "r²SCAN's large moments on V made several metals' volumes over 5% too large in our tests."], "caution": "Some of these results are doubtful; see the notes after them.", "values": {"neel_temperature_K": null, "mean_field_temperature_K": null, "curie_weiss_temperature_K": -594, "model_keeps_the_order": false, "magnon_bandwidth_meV": null, "mean_spins_with_what_they_induce_μB": {"V": 1.76}, "chief_couplings": [{"pair": "V–V", "distance_Å": 3.21, "neighbours": 4, "spins": "67% opposed", "J_meV": -23.4}, {"pair": "V–V", "distance_Å": 3.69, "neighbours": 0.667, "spins": "opposed", "J_meV": -7.8}, {"pair": "V–V", "distance_Å": 3.69, "neighbours": 1.33, "spins": "opposed", "J_meV": -5.3}, {"pair": "V–V", "distance_Å": 4.89, "neighbours": 8, "spins": "33% opposed", "J_meV": {"from": -0.7, "to": -0.4}}, {"pair": "V–V", "distance_Å": 5.68, "neighbours": 4, "spins": "opposed", "J_meV": -9.0}, {"pair": "V–V", "distance_Å": 6.12, "neighbours": 3.33, "spins": "40% opposed", "J_meV": 4.4}, {"pair": "V–V", "distance_Å": 6.12, "neighbours": 2.67, "spins": "opposed", "J_meV": 2.0}, {"pair": "V–V", "distance_Å": 7.37, "neighbours": 1.33, "spins": "parallel", "J_meV": 2.0}, {"pair": "V–V", "distance_Å": 7.37, "neighbours": 0.667, "spins": "parallel", "J_meV": 1.4}, {"pair": "V–V", "distance_Å": 8.55, "neighbours": 1.33, "spins": "parallel", "J_meV": -2.9}, {"pair": "V–V", "distance_Å": 8.55, "neighbours": 2.67, "spins": "parallel", "J_meV": -1.8}]}, "structure": {"cell": {"a": 6.116, "c": 3.686}, "sites": [["V", "3f", 0.4082, 0, 0], ["Rh", "3g", 0.7401, 0, 0.5], ["P", "1a", 0, 0, 0], ["P", "2d", "1/3", "2/3", 0.5]], "relaxed_in": "r²SCAN", "starting_structure": "a calculated one from the Open Quantum Materials Database"}, "ground_state": {"method": "r²SCAN", "program": "dft", "energy_above_hull_meV_per_atom": 35, "magnetic_order": "antiferromagnetic"}, "notes_on_the_results": {"notes": ["In this calculation it is a metal.", "All of one atom's couplings add up to: V +74.1 meV. In such a sum each counts as positive where it favours this order. The model fades them out between 12 and 24 Å, and each sum is of the faded ones, though the chief couplings are given whole. Pairs that the crystal's symmetry relates have different couplings in this order, which no Heisenberg model on a rigid lattice would give. One cause may be that the order strains the cell, so that the pairs' lengths differ from those listed by up to 0.03 Å. The couplings are therefore averaged, and then add up to: V +66.9 meV. In the model, parallel spins lie 110 meV per spin above this order, with the structure held.", "Cooled in UppASD, the model ends in a spiral or canted state, 11 meV per spin below this order. That gain is 25.5% of the cooled state's energy. In that state the V–V pairs at 3.21 Å that are parallel in this order have a mean cosine of −0.50, and the V–V pairs at 3.21 Å that are opposed in this order have a mean cosine of −0.50. That is for the averaged couplings. With those that were calculated, a small turn lowers this order's energy markedly, so a canted state or another order may lie lower.", "In a classical Monte Carlo (UppASD) the cooled state orders at 202 K, against 348 K in mean field. Since that state isn't the collinear order that was calculated, neither of its temperatures is given as a value. Couplings from small turns may not hold so far from the calculated order, so they suggest only that turning some spins would lower it.", "The response is on a k-mesh of 384 points, with a smearing of 0.1 eV.", "A metal's distant couplings converge slowly. In our test on 142 metals of up to 16 atoms, by the force theorem, a k-mesh 1.5 times as fine, with the couplings faded out by 36 Å, changed the mean-field temperature by a median 1%. It changed those stiffnesses and magnon speeds that we would give as values by a median 3%, and one in ten by over 14%, and it reversed the order's stability against small turns in 9 of the metals.", "The remaining notes are on the crystal's structure and ground state.", "The crystal lies 35 meV per atom above another structure of this formula, one built by analogy with a form of NbRhP, in space group Pnma.", "A non-collinear magnetic order, of which none was calculated, is likely to be lower.", "In its magnetic order, a distortion shifts atoms by up to 0.02 Å, which is averaged out in the structure that is given.", "The ground state's bands, in r²SCAN, touch or overlap only slightly, and that functional can close a real gap."]}, "run_times": {"this_property": ["r²SCAN single point (18 atoms, 72 k-points, spin-polarised, light settings): 32 s on 4 vCPUs (Intel Xeon).", "r²SCAN single point with exchange couplings (18 atoms, 384 k-points, spin-polarised): 15 min on 16 vCPUs (Intel Xeon).", "UppASD, classical Heisenberg Monte Carlo temperature scan with the model's ground state (6 spins and 4,394 couplings per cell, supercells of some thousands of spins): 5.5 min on 4 vCPUs (AMD EPYC).", "Together these used 4.3 vCPU-hours."]}}